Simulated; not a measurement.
{"formula": "Ag3Sn2Si3P6", "space_group": "I-43m", "property": "point defect", "of": {"defect": "N on P's site"}, "method": {"name": "r²SCAN supercell at one k-point, searched from several starting structures in PBEsol, corrected for its size, and set against HSE06's band edges", "program": "VASP 6.6.1, with our DFT code for the band edges and the permittivity, and pydefect 0.10.1 for the correction", "known_error": "This sort of defect wasn't checked systematically, but donors' levels deeper than 0.1 eV were 0.4 eV from measured ones on average, and anion vacancies' 0.6 eV; formation energies were 0.5 eV off for Schottky and Frenkel pairs, nearly all in halides, and a like calculation of neutral oxygen vacancies was 0.8 eV off."}, "notes": ["Charges from +2 to −2 were calculated, in a supercell of 56 atoms whose images lie 10.4 Å apart. There, at one mean-value k-point, away from Γ, VASP relaxed 15 defect structures with PBEsol, and then, with r²SCAN, the best at each charge that the defect held. A relaxation stops, often at its first step in the second functional, once it is predicted to gain under 4 meV more in the first or 8 meV in the second, and that gain is counted. One that runs out of steps may have up to 50 meV left. The size correction (after Kumagai and Oba) uses a static permittivity of 19.6, from our DFT code's perturbation theory with r²SCAN. That functional gives this crystal a direct gap of only 0.40 eV, so the permittivity is a rough one, from a coarse k-mesh that avoids the points of high symmetry.", "N₂ is taken as no richer than at 1000 K and 1 bar, and all else is at 0 K.", "An electron that might trap itself beside it wasn't sought. Only the nearest neighbours are listed, so longer bonds may be left out."], "caution": "The crystal's structure or ground state is in some doubt; see the notes after the results.", "structure": {"cell": {"a": 10.407}, "sites": [["Ag", "12e", 0.1966, 0, 0], ["Sn", "8c", 0.2053, 0.2053, 0.2053], ["Si", "12d", 0.25, 0.5, 0], ["P", "24g", 0.1257, 0.1257, 0.6266]], "relaxed_in": "r²SCAN", "starting_structure": "a measured one from the Crystallography Open Database"}, "values": {"host_band_gap_eV": 0.51, "stable_charges": [0], "transition_levels": [], "formation_energy_with_fermi_level_at_valence_band_top_eV": {"0": 1.88}, "formation_energy_with_fermi_level_in_mid_gap_eV": 1.88, "growth_for_these_energies": {"favours_the_defect": "most", "chemical_potentials_from_elements_at_0_K_eV": {"N": -1.87, "P": -0.14}, "in_equilibrium_with": ["elemental Ag", "elemental Sn", "solid Ag₃SnP₇ from the Materials Project", "solid Si₃N₄ from the Materials Project"]}}, "ground_state": {"method": "r²SCAN", "program": "our DFT code", "energy_above_hull_meV_per_atom": 0, "magnetic_order": "none"}, "notes_on_the_results": {"notes": ["Aligned by the mean electrostatic potential, HSE06's valence-band top lies 0.08 eV below r²SCAN's, and its conduction-band bottom 0.06 eV above r²SCAN's, whose gap is 0.36 eV with the supercell's settings. These values leave out spin–orbit coupling, which hardly changes the ground state's gap. Unless it is said below, a deep level stays put while those edges move, so its depth changes by that edge's shift.", "The defect is neutral at every Fermi level, with no level in the gap.", "At a charge of 0, it has 2 Si at 1.75 Å and 1 Sn at 2.33 Å, where P had 2 Si at 2.26 Å, 1 Ag at 2.61 Å and 1 Sn at 2.62 Å (of which 1 Ag is now 3.45 Å away), and lies 0.6 Å off the site.", "The remaining notes are on the crystal's structure and ground state.", "In r²SCAN, a gap as narrow as this crystal's is often half the real one, or less."]}, "run_times": {"this_property": ["Our DFT code, r²SCAN single point (28 atoms, 3×3×3 k-mesh): 10 s on 4 vCPUs (Intel Xeon 6975P-C).", "Our DFT code, HSE06 single point with band energies (28 atoms, 3×3×3 k-mesh, bands at 2 k-points): 2.4 min on 16 vCPUs (AMD EPYC).", "Our DFT code, r²SCAN single point with band energies (28 atoms, 32 k-points, bands at 4 k-points): 20 s on 4 vCPUs (AMD EPYC 9R45).", "Our DFT code, r²SCAN DFPT permittivity and Born charges with their ground state (28 atoms, 3×3×3 k-mesh): 5.4 min on 16 vCPUs (AMD EPYC).", "Our DFT code, r²SCAN DFPT Γ-point phonons with their ground state (28 atoms, 3×3×3 k-mesh): 3.0 min on one H100 GPU.", "pydefect, finite-size charge corrections, 12 runs: 2 to 4 s each on 4 vCPUs (AMD EPYC), summing to 33 s.", "Its runs, timed or not, include those on the perfect crystal, and any on an element, but not those behind its hull of competing phases."]}}